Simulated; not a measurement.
{"formula": "PbGaNbO5", "space_group": "C2/c", "property": "band gap", "method": {"name": "HSE06, without phonons or spin–orbit coupling, but for the values that name the coupling", "program": "dft", "known_error": "In our tests on 25 oxides of early transition metals to which it gave 2 to 4 eV, HSE06 missed the measured gap, mostly an edge of absorption, by 0.4 eV on average, and was usually too wide."}, "notes": ["The change that spin–orbit coupling makes to the gap is from HSE06 made self-consistent with it."], "values": {"band_gap_eV": 3.42, "gap_type": "direct", "valence_top_at": "Γ", "conduction_bottom_at": "Γ", "least_direct_gap_eV": 3.42, "band_gap_with_spin_orbit_eV": 3.39, "least_direct_gap_with_spin_orbit_eV": 3.39}, "structure": {"cell": {"a": 6.975, "b": 9.291, "c": 7.516, "beta": 114.36}, "sites": [["Pb", "4e", 0, 0.3269, 0.25], ["Ga", "4e", 0, 0.6855, 0.25], ["Nb", "4a", 0, 0, 0], ["O", "4e", 0, 0.0615, 0.25], ["O", "8f", 0.0953, 0.2008, 0.6015], ["O", "8f", 0.2044, 0.4377, 0.9115]], "relaxed_in": "r²SCAN", "starting_structure": "a calculated one from the Alexandria database"}, "ground_state": {"method": "r²SCAN", "program": "dft", "energy_above_hull_meV_per_atom": 24, "band_gap_eV": 2.67, "band_gap_with_spin_orbit_eV": 2.63, "magnetic_order": "none"}, "run_times": {"this_property": ["HSE06 single point with band energies (16 atoms, 45 k-points, bands at 7 k-points): 27 s on 16 vCPUs (Intel Xeon).", "HSE06 single point (16 atoms, 3×3×3 k-mesh): 10 s on 16 vCPUs (Intel Xeon).", "HSE06+SOC single point (16 atoms, 3×3×3 k-mesh): 2.2 min on 16 vCPUs (Intel Xeon).", "Together these used 45 vCPU-minutes."]}}